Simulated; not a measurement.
{"formula": "YRuGa3", "space_group": "Pm-3m", "property": "core-level binding energy in X-ray photoemission", "of": {"line": "Y 3d5/2"}, "method": {"name": "HSE06 without the valence electrons' spin–orbit coupling, with a core electron lifted to the Fermi level on one atom in a supercell of 30 atoms, and the valence electrons relaxed (ΔSCF)", "program": "dft", "known_error": "In our tests without moments, this calculation in HSE06 put 15 measured lines of elements past Ti too low by 0.4 to 2.8 eV, so only differences between one element's crystals should be set against measurements."}, "notes": ["The energies are the calculation's own, with no measured line to set their scale. In the supercell, the DFT code's search for a lower state of the electrons was off. Satellites, vibrations and surfaces are left out."], "values": {"binding_energy_from_the_fermi_level_eV": 154.74, "counted_from": "the Fermi level"}, "structure": {"cell": {"a": 6.387}, "sites": [["Y", "3c", 0, 0.5, 0.5], ["Ru", "3d", 0.5, 0, 0], ["Ga", "1b", 0.5, 0.5, 0.5], ["Ga", "8g", 0.2091, 0.2091, 0.2091]], "relaxed_in": "r²SCAN", "starting_structure": "a calculated one from the Materials Project"}, "ground_state": {"method": "r²SCAN", "program": "dft", "energy_above_hull_meV_per_atom": 12, "magnetic_order": "none"}, "notes_on_the_results": {"notes": ["The same calculation in plain r²SCAN gives 156.10 eV. Part of that difference is the core's own, and alike in all of the element's crystals."]}, "run_times": {"this_property": ["HSE06 single point (15 atoms, 128 k-points): 68 s on 16 vCPUs (AMD EPYC).", "HSE06 ΔSCF core-level binding energy from a ground state and a spin-polarised core-hole run (30 atoms, 4×4×4 k-mesh): 8.6 min on 32 vCPUs (AMD EPYC).", "r²SCAN single point (15 atoms, 128 k-points): 8 s on 4 vCPUs (Intel Xeon).", "r²SCAN ΔSCF core-level binding energy from a ground state and a spin-polarised core-hole run (30 atoms, 4×4×4 k-mesh): 45 s on 16 vCPUs (AMD EPYC).", "Together these used 5.1 vCPU-hours."]}}